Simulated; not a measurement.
{"formula": "Mg4NiAu3", "space_group": "P4/mmm", "property": "Mössbauer parameters", "of": {"nucleus": "197Au"}, "method": {"name": "r²SCAN", "program": "dft", "known_error": "Those of linear gold(I) were 11 to 38% too small, and those of square-planar gold(III) up to 1.9 mm/s off, most of all where the measured one is near zero."}, "notes": ["Spin–orbit coupling is left out, which can move the gradients at and beside Au. In our tests it moved some heavy elements' by next to nothing, and Bi's in Bi₂Se₃ by over half.", "The line was fitted to shifts from −1.47 to +2.45 mm/s, so one outside that range may be further off."], "structure": {"cell": {"a": 3.219, "c": 12.782}, "sites": [["Mg", "2g", 0, 0, 0.1113], ["Mg", "2g", 0, 0, 0.3694], ["Ni", "1c", 0.5, 0.5, 0], ["Au", "1d", 0.5, 0.5, 0.5], ["Au", "2h", 0.5, 0.5, 0.2367]], "relaxed_in": "r²SCAN", "starting_structure": "a calculated one from the Alexandria database"}, "values": {"sites": {"Au1": {"isomer_shift_mm_per_s": null, "quadrupole_splitting_mm_per_s": 0.37, "Vzz_1e21_V_per_m2": 3.48, "asymmetry": 0, "Vzz_axis": "along c"}, "Au2": {"isomer_shift_mm_per_s": null, "quadrupole_splitting_mm_per_s": -0.61, "Vzz_1e21_V_per_m2": -5.75, "asymmetry": 0, "Vzz_axis": "along c (towards a neighbouring Ni)"}}}, "ground_state": {"method": "r²SCAN", "program": "dft", "energy_above_hull_meV_per_atom": 40, "magnetic_order": "none"}, "notes_on_the_results": {"notes": ["The parameters are for atoms at rest. Velocities are for the γ ray of 77.3 keV. The splitting has the sign of eQVzz, for the ground level's tabulated quadrupole moment Q of +547 mb (Stone, IAEA, INDC(NDS)-0833, 2021). A site's number counts its element's sites in the structure's order.", "At Au1 the isomer shift comes out as +4.43 mm/s.", "At Au2 the isomer shift comes out as +4.35 mm/s.", "By Löwdin's projections in the DFT code, Au1's d orbitals hold 9.83 electrons, and dxy + dx²−y² − (dxz + dyz)/2 − dz² is 0.00, with z along the axis of Vzz; Au2's d orbitals hold 9.83 electrons, and dxy + dx²−y² − (dxz + dyz)/2 − dz² is +0.01, with z along the axis of Vzz. These counts move charge from anions to cations, so they compare only between sites with like neighbours, and to about 0.03 electron. A positive imbalance makes Vzz more positive, but uneven p orbitals, which aren't counted, often outweigh it.", "The isomer shift is against a source in Pt, from the density at the nucleus by a straight line that is fitted to the measured shifts of 12 sites. It misses those by nearly a fifth of their range, so the shift isn't given as a value."]}, "run_times": {"this_property": ["r²SCAN single point with electric field gradients (8 atoms, 3,240 k-points): 2.4 min on 4 vCPUs (Intel Xeon).", "r²SCAN single point with electric field gradients on a coarser k-mesh as a check (8 atoms, 1,452 k-points): 42 s on 4 vCPUs (Intel Xeon).", "r²SCAN single point (8 atoms, 676 k-points): 23 s on 4 vCPUs (AMD EPYC).", "Together these used 14 vCPU-minutes."]}}